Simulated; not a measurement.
{"formula": "MnAsF2", "space_group": "P2_1/m", "property": "effective masses", "method": {"name": "r²SCAN+U+rVV10 without spin–orbit coupling or phonons, as the bare bands' conductivity masses, averaged over each edge's carriers at 300 K", "program": "The DFT code and BoltzTraP2 26.3.1", "known_error": "We have no test on magnets, whose masses depend strongly on the functional and the U."}, "notes": ["The layers lie in the ab plane.", "A carrier's mass is the harmonic mean over directions.", "The distance to the next band is the least at one k-point, among the states within 0.1 eV of the edge.", "The moments are held in their order, which a real crystal may have lost at 300 K. Another order, even of nearly the same energy, can halve or double a heavy mass.", "Values are capped at 50 mₑ. A heavier mass is only rough, and the interpolation's noise can make it far too light.", "These masses can depend strongly on the U, and with the same U two codes differed by a quarter in one of our tests. Real carriers in such a crystal may hop as small polarons, which are left out.", "The remaining notes are on the crystal's structure and ground state.", "In our tests on five chlorides and bromides, the gap in r²SCAN with a U was up to 1.5 eV too narrow. We have tested no fluoride, whose gap may be several eV too narrow.", "r²SCAN+U+rVV10 can choose the wrong magnetic order, or give one to a crystal that really has none."], "caution": "Some of these results are doubtful; see the notes after them.", "values": {"electron_mass_mₑ": 0.51, "electron_masses_by_direction_mₑ": {"along b": 0.17, "at 3° from a": "over 50", "at 3° from the normal to the ab plane": "over 50"}, "electron_mass_within_layers_mₑ": 0.34, "electron_density_of_states_mass_mₑ": 5.0, "effective_density_of_conduction_states_at_300_K_per_cm3": 2.8e+20, "distance_to_the_next_conduction_band_of_its_spin_eV": 0.0, "hole_mass_mₑ": 0.92, "hole_masses_by_direction_mₑ": {"along a": 0.34, "along b": 2.9, "normal to the ab plane": "over 50"}, "hole_mass_within_layers_mₑ": 0.61, "hole_density_of_states_mass_mₑ": 2.9, "effective_density_of_valence_states_at_300_K_per_cm3": 1.3e+20, "distance_to_the_next_valence_band_of_its_spin_eV": 0.0}, "structure": {"cell": {"a": 5.694, "b": 3.381, "c": 7.672, "beta": 102.19}, "sites": [["Mn", "2e", 0.2453, 0.25, 0.4767], ["As", "2e", 0.1395, 0.25, 0.9934], ["F", "2e", 0.6039, 0.25, 0.6314], ["F", "2e", 0.868, 0.25, 0.3864]], "relaxed_in": "r²SCAN+U+rVV10 (U = 1.7 eV on Mn)", "starting_structure": "a calculated one from the Alexandria database"}, "ground_state": {"method": "r²SCAN+U+rVV10", "program": "dft", "energy_above_hull_meV_per_atom": 210, "magnetic_order": "antiferromagnetic", "kind_of_order_is_decided_in_this_method": false}, "notes_on_the_results": {"notes": ["Electrons: 0.17 mₑ along b, 69 at 3° from a and 350 at 3° from the normal to the ab plane, with a harmonic mean of 0.51. Within the layers the mass runs from 0.17 mₑ along b to 69 along a, with a harmonic mean of 0.34. Their density-of-states mass, with all bands and valleys, is 4.95 mₑ. Two bands of one spin meet at the edge, to within 5 meV.", "Holes: 0.34 mₑ along a, 2.93 along b and 370 normal to the ab plane, with a harmonic mean of 0.92. Within the layers the mass runs from 0.34 mₑ along a to 2.93 along b, with a harmonic mean of 0.61. Their density-of-states mass, with all bands and valleys, is 2.95 mₑ. At the edge's own wavevector, the next band of its spin lies 0.01 eV lower. Among the states within 0.1 eV of the edge, that vertical distance falls to zero.", "The gap of these bands, 0.62 eV, is well under HSE06's, 1.22, so a light band's mass is probably too light.", "The magnetic cell is twice as large as the crystal's primitive cell. That folds the bands, so the next band can be the same one, brought from another wavevector.", "The remaining notes are on the crystal's structure and ground state.", "The crystal's relaxation began in space group R-3m with 4 atoms in the primitive cell, and didn't keep that symmetry.", "The magnetic order is undecided, since the orders that were compared may have ended in different structures or states.", "Against the structure on which the magnetic orders were first compared, the lowest one's relaxation strains the crystal by up to 17.1% and shifts atoms by up to 0.59 Å."]}, "run_times": {"this_property": ["r²SCAN+U+rVV10 single point with band energies, 5 runs (16 atoms, 140 k-points, spin-polarised): from 95 s to 3.1 min (both of those: bands at 320 k-points) on 16 vCPUs (Intel Xeon), summing to 10 min.", "r²SCAN+U+rVV10 single point with band energies (16 atoms, 140 k-points, bands at 1 k-point, spin-polarised): 2.0 min on 4 vCPUs (Intel Xeon).", "BoltzTraP2, band interpolation and Boltzmann transport (16 atoms, 8 bands, 626 irreducible k-points): 10 s on 4 vCPUs (AMD EPYC).", "Together these used 2.8 vCPU-hours."]}}